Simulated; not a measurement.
{"formula": "Ca2Pt3O8", "space_group": "C2/m", "property": "Bader charges", "method": {"name": "r²SCAN, with Bader's analysis of the density", "program": "our DFT code", "known_error": "In our tests on over 100 crystals, our DFT code's and VASP's mean charges of an element differed by 0.01 e in the median, and by about 0.3 e at most, in perchlorates, where our DFT code's match a calculation with all the electrons."}, "notes": ["Sites are numbered by element in the order of the structure's list, and are given only where an element's atoms differ by 0.05 e or more.", "A Bader charge is not an oxidation state: in a salt it's usually smaller, and in an alloy it also counts how the atoms share the space.", "Our own script averages the atoms' charges, and gives any maximum of the density on a bond between two like atoms of a non-metal or metalloid to those atoms.", "The values leave out spin–orbit coupling.", "The remaining notes are on the crystal's structure and ground state.", "In our tests on compounds of Rh, Ir, Pd, Pt or Au with oxygen or a halogen, the gap in r²SCAN was typically 30 to 50% narrower than HSE06's, which may itself be too wide."], "structure": {"cell": {"a": 11.018, "b": 6.231, "c": 5.289, "beta": 110.29}, "sites": [["Ca", "4i", 0.2812, 0, 0.8451], ["Pt", "2a", 0, 0, 0], ["Pt", "4h", 0, 0.2537, 0.5], ["O", "4i", 0.097, 0, 0.4056], ["O", "4i", 0.3989, 0, 0.5644], ["O", "8j", 0.1083, 0.223, 0.8951]], "relaxed_in": "r²SCAN", "starting_structure": "a calculated one from the Alexandria database"}, "values": {"mean_charges_e": {"Ca": 1.63, "Pt": 1.58, "O": -1.0}, "charges_of_unlike_sites_e": {"O1": -0.94, "O2": -0.97, "O3": -1.05}, "mean_basin_volumes_Å3": {"Ca": 12.7, "Pt": 13.1, "O": 13.2}}, "ground_state": {"method": "r²SCAN", "program": "our DFT code", "energy_above_hull_meV_per_atom": 19, "magnetic_order": "none"}, "notes_on_the_results": {"notes": ["The remaining notes are on the crystal's structure and ground state.", "The crystal lies 19 meV per atom above another structure of this formula, a measured one (COD 1541069) in space group R-3m."]}, "run_times": {"this_property": ["Our DFT code, r²SCAN single point with Bader charges (13 atoms, 216 k-points): 21 s on 4 vCPUs (AMD EPYC)."]}}